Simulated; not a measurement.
{"subject": "3C-SiC with S on 3.12% of the Si sites (1.5×10²¹ cm⁻³)", "series": ["Dopants on 3.12% of the Si sites of 3C-SiC (1.5×10²¹ cm⁻³)", "S on Si in 3C-SiC"], "host": {"name": "3C-SiC", "space_group": "F-43m", "conventional_vectors_ang": {"a": [4.357, 0.0, 0.0], "b": [0.0, 0.0, 4.357], "c": [0.0, -4.357, 0.0]}, "about": "Its lattice was relaxed beforehand in our DFT code, with r²SCAN.", "conduction_edge_at": "X", "valence_edge_at": "Γ"}, "cell": {"about": "One neutral dopant in a periodic cell with the undoped lattice, so the dopants form an ordered array, all of them substitutional, with no pairs, clusters or compensating defects. It doesn't show whether so much can be dissolved, or how much of it would be active in a real sample. In particular, one neutral dopant can't form a negative DX centre by taking another's electron.", "formula": "Si31C32S", "nearest_dopants_apart_ang": 8.7, "vectors_ang": [[8.713, 0.0, 0.0], [0.0, 8.713, 0.0], [0.0, 0.0, 8.713]]}, "structure": {"method": "r²SCAN in VASP 6.6.1 (our patched build), on a k-mesh of 3×3×3, through Γ, with our own optimiser. PBEsol first relaxed 6 starts with no symmetry in a cell of 64 atoms: the dopant on its site, with its neighbours moved out or in, with a bond broken in either of two ways, and shaken. r²SCAN then relaxed the lowest few there, each with the symmetry that it nearly had, and the best once more with no symmetry and a bond stretched. A form with less symmetry is taken only if it's lower by about 0.03 eV. In r²SCAN, a dopant whose valence differs from the replaced atom's began with a moment, and unless one is given lost it, or was lower without it. A hybrid's own relaxation, which wasn't run, might trap a carrier that this leaves free.", "known_error": "The search can miss a lower form for a dopant with two or more spare electrons. ", "site": "Si site, beside 4 C", "point_group": "3m", "keeps_the_site's_symmetry": false, "dopant's_move_ang": 0.54, "bonds_ang": ["C 1.807", "C 1.807", "C 1.807", "C 2.528"], "the_replaced_atom's_bonds_ang": ["C 1.887", "C 1.887", "C 1.887", "C 1.887"], "atoms_near_the_dopant_ang": ["S 0.000 0.000 0.000", "C 0.812 -1.394 -0.812", "C 0.812 0.812 1.394", "C -1.394 0.812 -0.812", "C -1.460 -1.460 1.460", "Si 1.895 1.895 0.275", "Si -0.275 1.895 -1.895", "Si 1.895 -0.275 -1.895", "Si -0.338 1.868 2.502", "Si -0.338 -2.502 -1.868", "Si 1.868 -0.338 2.502", "Si 1.868 -2.502 0.338", "Si -2.502 -0.338 -1.868", "Si -2.502 1.868 0.338", "C 0.784 0.784 -2.979", "C 0.784 2.979 -0.784", "C 2.979 0.784 -0.784", "Si -0.344 -2.476 2.476", "Si -2.476 -0.344 2.476", "Si -2.476 -2.476 0.344", "C 2.956 -1.398 1.398", "C -1.398 -1.398 -2.956", "C -1.398 2.956 1.398", "C 0.772 -1.406 3.576", "C 0.772 -3.576 1.406", "C -3.576 -1.406 -0.772", "C -3.576 0.772 1.406", "C -1.406 0.772 3.576", "C -1.406 -3.576 -0.772", "Si -0.308 -0.308 -4.058", "Si -0.308 4.058 0.308", "Si 4.058 -0.308 0.308"], "other_forms": [{"energy_over_it_eV": 0.34, "site": "Si site, beside 4 C", "point_group": "-43m", "keeps_the_site's_symmetry": true, "dopant's_move_ang": 0.0, "bonds_ang": ["C 1.825", "C 1.825", "C 1.825", "C 1.825"]}]}, "lattice_strain": {"method": "r²SCAN in VASP 6.6.1 (our patched build): the doped cell's stress, less the undoped cell's and corrected for the plane waves' cutoff and the forces left on its atoms, over the host's stiffness. This is the strain that would free the cell, to first order, averaged over the dopant's orientations. It includes the free carriers' own effect. The bands below are at the undoped lattice, and the gap's further change is the undoped host's under this strain, in r²SCAN.", "known_error": "Against measured lattices, for 17 dopants in Si, Ge, diamond, GaAs, GaSb and two oxides, the median error in the strain over the dopants' density was 0.25 Å³, or 9%, with every sign right, which passed our check. In those oxides, Nb's in SrTiO₃ was 1% too large, and Sn's in In₂O₃ 37% too small. It has no layered host.", "mean_linear_strain_percent": 0.094, "linear_strain_over_the_dopants'_density_ang3": 0.62, "gap's_further_change_eV": 0.002}, "bands": {"method": "Each method is a self-consistent run in VASP 6.6.1 (our patched build) on the structure above, with a Gaussian smearing of 0.08 eV and no spin–orbit coupling. Our own script unfolds its orbitals by projecting them on the host's Bloch states. A doped cell's band edge is where most of the weight of the host's edge state has gone, so the dopant's own states may lie in the gap beyond it. Where the dopant splits degenerate states, an edge or valley is the mean of those that fold onto one k-point of the cell. Changes are from the same cell with no dopant, and an edge's own shift is against the mean potential at the cores of the host's atoms beyond the dopant's neighbours. A share on an atom is that of the weight within all the atoms' spheres. Carriers count as free where over half of their orbital (or 35%, if that gives a whole number of them) lies on the host's few states nearest the edge, or nearly all on its nearest dozen, and the edge itself holds some. Two filled orbitals that share one such state evenly count as one. The plane waves reach 430 eV, with the PAW files C_GW, S_GW and Si_GW. Levels are from the doped cell's valence edge, and their ranges are over the k-points that were run. The dopant's own are the states with over a quarter of their weight on it, within the energies that were looked at. For these levels, an edge that isn't well defined is taken as the undoped cell's, aligned by the potential at the cores, or, in a cell with no free carriers or partly filled band, as its lowest empty level, if that is higher.", "known_error": "Which of a dopant's carriers are bound, and its own levels, weren't checked against measurements, and one dopant in a cell can't be a mixture of charge states. Mo on 6.25% of In₂O₃'s In sites has no free electrons here in HSE06, though measured Mo-doped films have 2 to 5×10²⁰ cm⁻³. In our tests on F in ZnO and Al in Si, a cutoff of 620 eV with finer grids moved the meta-GGAs' change of gap, Fermi level and mass by at most 1%. For Al in 54 atoms of Si, a finer k-mesh moved HSE06's by 3%, 1% and under 1%. The array's shape matters. For 147 dopants in two shapes of cell, scaled to one concentration, r²SCAN's change of gap differed by a median of 0.012 eV (28% of it), and for one in ten by over 0.04 eV, or more than its own size.", "HSE06, a screened hybrid": {"k_mesh": "2×2×2, shifted off Γ", "spin": "It was run without spin.", "outcome": "It gives no free carriers.", "undoped_gap_eV": 2.223, "conduction_edge": {"note": "It isn't well defined, since the dopant spreads its weight over levels that lie well apart.", "split_between": [{"shift_eV": -1.175, "weight_percent": 11}, {"shift_eV": 0.045, "weight_percent": 66}, {"shift_eV": 0.514, "weight_percent": 13}]}, "valence_edge": {"shift_eV": -0.011, "weight_kept_percent": 91, "on_the_dopant_percent": 2.6, "split_between": [{"shift_eV": -0.07, "weight_percent": 64}, {"shift_eV": 0.131, "weight_percent": 27}]}, "gap_between_the_cell's_filled_and_empty_bands_at_the_k_points_run_eV": 0.766, "conduction_band_at_the_level_that_one_electron_for_each_dopant_would_reach": {"slope_over_the_undoped_band's": 0.89, "at_each_pair_of_k_points": [0.86, 0.92], "with_only_the_seven_nearest_put_down_to_the_array": 0.88, "with_the_array's_own_slowing": 0.77, "weight_kept_percent": 74, "on_the_dopant_percent": 8.1, "mostly_in_its_shell": "p", "on_the_replaced_atom_when_undoped_percent": 2.2}, "impurity_bands_in_the_gap": [{"range_at_its_few_k_points_eV": [1.06, 1.51], "on_the_dopant_percent": 24, "on_its_neighbours_percent": 38, "can_hold_electrons": 2}], "energies_looked_at_eV": [-1.0, 5.8], "notes": ["Its k-mesh is too coarse to give a wide band's mean level or filling, and may part one such band into several entries."]}, "r²SCAN, a meta-GGA": {"k_mesh": "6×6×6, shifted off Γ", "spin": "It was run without spin.", "outcome": "It gives no free carriers.", "undoped_gap_eV": 1.72, "conduction_edge": {"note": "It isn't well defined, since the dopant spreads its weight over levels that lie well apart.", "split_between": [{"shift_eV": -0.832, "weight_percent": 12}, {"shift_eV": 0.04, "weight_percent": 66}, {"shift_eV": 0.471, "weight_percent": 9}]}, "valence_edge": {"shift_eV": -0.012, "weight_kept_percent": 91, "on_the_dopant_percent": 2.5, "split_between": [{"shift_eV": -0.07, "weight_percent": 64}, {"shift_eV": 0.129, "weight_percent": 27}]}, "gap_between_the_cell's_filled_and_empty_bands_at_the_k_points_run_eV": 0.362, "conduction_band_at_the_level_that_one_electron_for_each_dopant_would_reach": {"slope_over_the_undoped_band's": 0.83, "at_each_pair_of_k_points": [0.78, 0.86], "with_only_the_seven_nearest_put_down_to_the_array": 0.8, "with_the_array's_own_slowing": 0.67, "weight_kept_percent": 60, "on_the_dopant_percent": 12.0, "mostly_in_its_shell": "s", "on_the_replaced_atom_when_undoped_percent": 2.3}, "impurity_bands_in_the_gap": [{"mean_eV": 1.27, "range_eV": [0.9, 1.41], "filled_percent": 100, "on_the_dopant_percent": 24, "on_its_neighbours_percent": 37, "can_hold_electrons": 2}], "energies_looked_at_eV": [-1.0, 5.3]}, "TASK, a meta-GGA made for band gaps": {"k_mesh": "6×6×6, shifted off Γ", "spin": "It was run without spin.", "outcome": "It gives no free carriers.", "undoped_gap_eV": 1.99, "conduction_edge": {"note": "It isn't well defined, since the dopant spreads its weight over levels that lie well apart.", "split_between": [{"shift_eV": -1.036, "weight_percent": 12}, {"shift_eV": 0.045, "weight_percent": 66}, {"shift_eV": 0.48, "weight_percent": 10}]}, "valence_edge": {"shift_eV": -0.005, "weight_kept_percent": 91, "on_the_dopant_percent": 2.5, "split_between": [{"shift_eV": -0.069, "weight_percent": 64}, {"shift_eV": 0.149, "weight_percent": 27}]}, "gap_between_the_cell's_filled_and_empty_bands_at_the_k_points_run_eV": 0.56, "conduction_band_at_the_level_that_one_electron_for_each_dopant_would_reach": {"slope_over_the_undoped_band's": 0.81, "at_each_pair_of_k_points": [0.77, 0.85], "with_only_the_seven_nearest_put_down_to_the_array": 0.78, "with_the_array's_own_slowing": 0.67, "weight_kept_percent": 61, "on_the_dopant_percent": 13.0, "mostly_in_its_shell": "s", "on_the_replaced_atom_when_undoped_percent": 2.3}, "impurity_bands_in_the_gap": [{"mean_eV": 1.34, "range_eV": [0.96, 1.48], "filled_percent": 100, "on_the_dopant_percent": 25, "on_its_neighbours_percent": 37, "can_hold_electrons": 2}], "energies_looked_at_eV": [-0.9, 5.5]}, "LAK, a meta-GGA made for gaps and bonding": {"k_mesh": "6×6×6, shifted off Γ", "spin": "It was run without spin.", "outcome": "It gives no free carriers.", "undoped_gap_eV": 2.134, "conduction_edge": {"note": "It isn't well defined, since the dopant spreads its weight over levels that lie well apart.", "split_between": [{"shift_eV": -1.065, "weight_percent": 11}, {"shift_eV": 0.04, "weight_percent": 66}, {"shift_eV": 0.371, "weight_percent": 10}, {"shift_eV": 1.276, "weight_percent": 7}]}, "valence_edge": {"shift_eV": -0.002, "weight_kept_percent": 91, "on_the_dopant_percent": 2.7, "split_between": [{"shift_eV": -0.067, "weight_percent": 64}, {"shift_eV": 0.155, "weight_percent": 27}]}, "gap_between_the_cell's_filled_and_empty_bands_at_the_k_points_run_eV": 0.652, "conduction_band_at_the_level_that_one_electron_for_each_dopant_would_reach": {"slope_over_the_undoped_band's": 0.75, "at_each_pair_of_k_points": [0.7, 0.8], "with_only_the_seven_nearest_put_down_to_the_array": 0.72, "with_the_array's_own_slowing": 0.61, "weight_kept_percent": 52, "on_the_dopant_percent": 16.0, "mostly_in_its_shell": "s", "on_the_replaced_atom_when_undoped_percent": 2.3}, "impurity_bands_in_the_gap": [{"mean_eV": 1.4, "range_eV": [1.07, 1.52], "filled_percent": 100, "on_the_dopant_percent": 24, "on_its_neighbours_percent": 39, "can_hold_electrons": 2}], "energies_looked_at_eV": [-1.0, 5.7]}, "agreement": "The methods agree on the number of free carriers."}, "run_times": ["PBEsol relaxation of a doped cell in VASP, 6 runs (64 atoms): 177 to 295 s each on 8 vCPUs (AMD EPYC).", "r²SCAN relaxation of a doped cell in VASP, 4 runs (64 atoms): 372 to 1,383 s each on 16 vCPUs (AMD EPYC, Intel Xeon).", "r²SCAN bands of the doped cell in VASP (64 atoms): 355 s on 32 vCPUs (Intel Xeon).", "r²SCAN stress of the doped cell in VASP (64 atoms): 1,175 s on 16 vCPUs (Intel Xeon).", "r²SCAN stress of the undoped cell in VASP (64 atoms): 583 s on 8 vCPUs (AMD EPYC).", "r²SCAN bands of the undoped cell in VASP (64 atoms): 309 s on 32 vCPUs (AMD EPYC).", "TASK bands of the doped cell in VASP (64 atoms): 387 s on 32 vCPUs (Intel Xeon).", "TASK bands of the undoped cell in VASP (64 atoms): 179 s on 32 vCPUs (AMD EPYC).", "LAK bands of the doped cell in VASP (64 atoms): 462 s on 32 vCPUs (Intel Xeon).", "LAK bands of the undoped cell in VASP (64 atoms): 204 s on 32 vCPUs (AMD EPYC).", "HSE06 bands of the doped cell in VASP (64 atoms): 698 s on 32 vCPUs (AMD EPYC).", "HSE06 bands of the undoped cell in VASP (64 atoms): 603 s on 32 vCPUs (AMD EPYC)."]}